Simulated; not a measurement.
{"step": "Al–O + H₂O → Al–OH + H–O", "site": "one of the stack's own Al–O bonds", "place": "1.3 Å into the amorphous Al₂O₃ from interface 1, the upper cation-terminated (001) face of In₀.₅Ga₀.₅As under Al₂O₃", "stack": "Al₂O₃ on cation-terminated In₀.₅Ga₀.₅As(001)", "series": ["the reactions of one bond (at Al210–O110, one of the stack's own Al–O bonds) in a stack of Al₂O₃ on cation-terminated In₀.₅Ga₀.₅As(001), by the reagent", "the step X–Y + H₂O → X–OH + H–Y (X and Y are the bond's own atoms), at the bonds of one interface in a stack of Al₂O₃ on cation-terminated In₀.₅Ga₀.₅As(001), at interface 1, the upper cation-terminated (001) face of In₀.₅Ga₀.₅As under Al₂O₃"], "model": "The clean cell has 262 atoms and is 11.8 × 11.7 Å in the plane. It repeats 19 Å of In₀.₅Ga₀.₅As and 13 Å of amorphous Al₂O₃, with no vacuum. The cell is a periodic stack of 19 Å of In₀.₅Ga₀.₅As(001), at its own r²SCAN lattice in the plane, and 13 Å of amorphous Al₂O₃, of about 3.2 g/cm³. The alloy is ordered, with In and Ga in alternate planes that are normal to the interface. The channel's two faces have 19 In–O, 14 Ga–O and 2 Ga–H bonds. The film has just enough oxygen to close every shell. The learned potentials NEP89 and PET-MAD melted the film and cooled it over about 140 ps, with restraints that kept the faces' chosen bonds, the layers and a small dipole, and kept it from crystallising. It was chosen from several such quenches for a clean gap and a weak field in the channel, in r²SCAN. r²SCAN made and undid 12 defects in it, to let it settle, and relaxed its atoms and its period. A real interface has many local structures, and this is only one model. The disorder of so small a cell leaves a built-in field of about 0.5 V/nm in the film, in HSE06, which shifts its levels with depth.", "method": "Plane-wave PAW DFT in our DFT code, with waves that fade out about a cutoff of 510 eV and end at 561, the one k-point (¼, ¼, ¼) and 0.01 eV of Gaussian smearing. A model of springs sketched routes for this step, with its possible partners and the sides from which they meet. A learned potential followed those, and proposed 2 routes. The meta-GGA r²SCAN took a single point at each one's top, and relaxed the ends of each, with all atoms free in a fixed lattice. It ran a climbing-image nudged elastic band of five inner images on 1 of them. That path dipped under an end, so it was run again from the dip. The screened hybrid HSE06 then relaxed that route's ends and band again. The values in the double range-separated hybrid HISS are single points on HSE06's structures. The values in r²SCAN+rVV10 and the GGA RPBE are single points on r²SCAN's structures. The periodic images of each stage's fitted dipole are removed by this study's own model of layered dielectrics. Every functional's start, top and end were solved with a search for lower electronic states. This is one step at one site of one model, and another mechanism can be lower. The energies have no vibrations, tunnelling or temperature.", "known_errors": "Against 10 measured activation energies of H₂'s reaction with dangling bonds and of the H's loss, with zero-point terms, HSE06 was 0.35 eV off on average (16% of their size). That missed our marks, but beat predicting no change between like cases. The others' mean misses were: HISS 0.36 eV (17%), r²SCAN 0.39 eV (18%). At the Si and Ge of a channel, its barriers counted from H₂ in the gas were on average 0.33 eV too low (21%), and its energies to free an H atom 0.48 eV too high (18%). Some of the measured barriers count from H₂ dissolved in the oxide, which could move that first error by 0.1 eV (6%) either way. Those are all in Si, SiGe, SiC or SiO₂, and no other material's, passivant's or step's energy was checked. In 162 cases drawn at random, a wider search from another seed found a top over 0.1 eV lower in r²SCAN for 11, by up to 1.05 eV (65% of its barrier). In 124 cases, VASP's r²SCAN barrier on the same structures differed by 0.01 eV on average (0.9%).", "notes": ["In HSE06 and r²SCAN no part of the molecule ends on the bond's own Al210.", "In HSE06 and r²SCAN the program warned that an end may lie above its minimum, which would make the barrier from it too low.", "In HSE06 and r²SCAN an atom over 5 Å away moves by over 0.4 Å between the ends, so the energies may include a change in the stack itself.", "In HSE06 the path dips at least 0.11 eV under its start on that side of the top, so the barrier from that dip is higher.", "In r²SCAN the path dips at least 0.12 eV under its start on that side of the top, so the barrier from that dip is higher.", "In HSE06, HISS, r²SCAN, r²SCAN+rVV10 and RPBE the start has spin or a change of bonds elsewhere in the stack. Its energy then depends on this thin cell, so no barrier or reaction energy uses it.", "In HSE06, HISS, r²SCAN, r²SCAN+rVV10 and RPBE the top has spin or a change of bonds elsewhere in the stack. Its energy then depends on this thin cell, so no barrier or reaction energy uses it.", "In HSE06, HISS, r²SCAN, r²SCAN+rVV10 and RPBE the end has spin or a change of bonds elsewhere in the stack. Its energy then depends on this thin cell, so no barrier or reaction energy uses it."], "conventions": "The reaction energy is the end's less the start's. Each is this route's own local minimum, with the reactants or the products side by side, and their lowest form can lie well under it. Atoms keep their numbers in the clean stack, but for added ones and the site's own H, which follow those, and z runs across the layers. Each near atom is given in one periodic image, so a bond may cross the cell's edge. An IAO charge is an atom's charge in our DFT code's intrinsic atomic orbitals.", "bonds_in_HSE06": {"broken": ["In99–O184", "O110–Al210", "O112–Al143", "O263–H265"], "formed": ["O110–H265", "Al143–O184", "O146–Al245", "Al248–O263"]}, "paths": {"HSE06": {"distance_along_it_angstrom": [0.0, 1.09, 2.09, 2.96, 4.2, 5.11, 5.82], "uncorrected_energy_eV": [0.0, 0.02, -0.11, -0.05, 0.83, 0.11, 0.01], "lengths_angstrom": {"In99–O184": [2.42, 2.56, 2.99, 3.19, 3.2, 3.22, 3.25], "O110–Al210": [2.03, 2.02, 2.01, 2.01, 2.24, 2.46, 2.79], "O110–H265": [2.82, 2.9, 2.82, 2.53, 1.22, 0.97, 0.96], "O112–Al143": [1.86, 1.87, 2.13, 2.69, 2.72, 2.75, 2.81], "Al143–O184": [2.65, 2.54, 2.02, 1.83, 1.83, 1.83, 1.82], "O146–Al245": [2.49, 2.4, 2.35, 2.3, 2.23, 2.17, 2.12], "Al210–O263": [3.6, 3.24, 3.26, 3.18, 3.1, 3.22, 3.28], "Al248–O263": [3.04, 2.49, 2.33, 2.18, 2.06, 1.91, 1.91], "O263–H265": [0.97, 0.99, 1.0, 0.98, 1.24, 2.15, 2.44]}}, "r²SCAN": {"distance_along_it_angstrom": [0.0, 0.88, 2.13, 2.8, 3.84, 4.87, 5.71], "uncorrected_energy_eV": [0.0, 0.06, -0.12, 0.04, 0.82, 0.1, 0.04], "lengths_angstrom": {"In99–O184": [2.41, 2.51, 3.04, 3.02, 3.03, 3.07, 3.24], "O110–Al210": [2.04, 2.02, 2.01, 2.02, 2.2, 2.47, 2.78], "O110–H265": [2.81, 2.88, 2.8, 2.36, 1.23, 0.97, 0.97], "O112–Al143": [1.86, 1.86, 2.15, 2.11, 2.12, 2.16, 2.72], "Al143–O184": [2.67, 2.59, 1.99, 2.01, 2.01, 1.99, 1.83], "O146–Al245": [2.48, 2.42, 2.33, 2.31, 2.24, 2.17, 2.12], "Al210–O263": [3.6, 3.29, 3.26, 3.19, 3.12, 3.26, 3.29], "Al248–O263": [3.03, 2.6, 2.29, 2.16, 2.05, 1.91, 1.91], "O263–H265": [0.97, 0.98, 1.0, 0.98, 1.25, 2.24, 2.44]}}}, "hydrogen's_vibrations_in_r²SCAN": {"moving_atoms_with_all_others_held": ["H265"], "harmonic_modes_per_cm": {"start": [738, 1059, 3520], "top": ["1170i", 1279, 1710], "end": [494, 969, 3582]}, "zero_point_energy_to_add_eV": {"barrier": {"H": -0.144, "D": -0.102}, "reverse_barrier": {"H": -0.127, "D": -0.09}, "reaction_energy": {"H": -0.017, "D": -0.012}}}, "electrons_in_HSE06": {"gap of In₀.₅Ga₀.₅As, eV": 0.52, "start": {"iao_charges": {"O263": -0.66, "H264": 0.37, "H265": 0.39, "O110": -0.85, "Al210": 1.26}}, "top": {"iao_charges": {"O263": -0.7, "H264": 0.38, "H265": 0.39, "O110": -0.79, "Al210": 1.27}}, "end": {"iao_charges": {"O263": -0.78, "H264": 0.38, "H265": 0.39, "O110": -0.73, "Al210": 1.29}}}, "ends_in_HSE06": {"start": [{"atom": "O263", "bonds_angstrom": {"H265": 0.968, "H264": 0.993, "Al130": 1.95}, "bond_angles_degrees": [103.4, 108.8, 110.9]}, {"atom": "H264", "bonds_angstrom": {"O263": 0.993}}, {"atom": "H265", "bonds_angstrom": {"O263": 0.968}}, {"atom": "O110", "bonds_angstrom": {"Al248": 1.739, "Ga98": 1.872, "Al210": 2.035}, "bond_angles_degrees": [93.0, 117.1, 129.4]}, {"atom": "Al210", "bonds_angstrom": {"O113": 1.834, "O217": 1.906, "O167": 1.931, "O176": 1.945, "O134": 1.958, "O110": 2.035}}], "end": [{"atom": "O263", "bonds_angstrom": {"H264": 0.956, "Al130": 1.911, "Al248": 1.912}, "bond_angles_degrees": [99.2, 112.3, 115.1]}, {"atom": "H264", "bonds_angstrom": {"O263": 0.956}}, {"atom": "H265", "bonds_angstrom": {"O110": 0.964}}, {"atom": "O110", "bonds_angstrom": {"H265": 0.964, "Al248": 1.832, "Ga98": 2.015}, "bond_angles_degrees": [102.1, 108.2, 149.5]}, {"atom": "Al210", "bonds_angstrom": {"O113": 1.79, "O217": 1.815, "O167": 1.883, "O134": 1.907, "O176": 1.93}}]}, "near_atoms_in_HSE06_angstrom": {"start": {"H265": [1.31, 0.08, 0.43], "O110": [-1.46, 0.0, -0.1], "O263": [1.59, 0.84, 0.96], "H264": [1.05, 1.63, 0.71], "Al248": [-1.37, 1.5, 0.78], "O167": [0.54, -1.26, 1.93], "Al210": [-1.36, -1.13, 1.59], "O176": [-1.08, 0.66, 2.32], "O108": [2.09, -1.84, -0.07], "Al130": [1.19, 0.28, 2.79], "Ga98": [-2.69, -0.54, -1.41], "O115": [0.01, 2.68, 0.7], "O113": [-1.39, -2.66, 0.59], "In101": [0.34, -3.01, -0.73], "Ga102": [3.21, -0.6, -1.04], "In103": [0.57, 3.14, -1.34], "O137": [-2.68, 2.62, 0.55], "Al241": [2.33, -2.02, 1.76], "As90": [-1.23, -1.94, -2.69], "O182": [2.94, -0.49, 2.58], "O134": [-3.15, -0.53, 2.1], "H114": [4.08, 0.23, -0.06], "O229": [1.17, 2.06, 3.3], "Al170": [0.37, 3.36, 2.37], "O217": [-1.42, -2.17, 3.19], "Al138": [0.28, -2.27, 3.58], "Al252": [-2.67, 0.64, 3.44], "In99": [-4.71, 2.68, -0.54], "Al245": [-2.83, -3.02, 3.81], "O112": [-2.93, -5.06, 0.07], "Al143": [-4.38, 5.64, 0.58], "O184": [-5.67, 3.52, 1.52], "O146": [-3.95, -4.85, 5.07]}, "top, those over 0.1 Å from the start": {"H265": [0.0, 0.0, 0.0], "O110": [-1.21, -0.04, -0.15], "O263": [0.87, 0.59, 0.67], "H264": [1.55, 1.05, 0.17], "Al248": [-0.98, 1.47, 0.84], "O167": [0.48, -1.42, 1.96], "Al210": [-1.39, -1.26, 1.72], "O176": [-0.99, 0.57, 2.38], "O108": [2.09, -1.97, -0.06], "Al130": [1.01, 0.25, 2.72], "Ga98": [-2.53, -0.73, -1.4], "O115": [0.04, 2.94, 0.76], "Ga102": [3.13, -0.67, -1.0], "O137": [-2.45, 2.44, 0.57], "As90": [-1.14, -2.09, -2.72], "O182": [2.84, -0.37, 2.44], "H114": [3.84, 0.28, 0.01], "Al170": [0.44, 3.45, 2.41], "O217": [-1.45, -2.29, 3.26], "In99": [-4.13, 2.33, -0.77], "Al245": [-2.89, -3.13, 3.9], "O112": [-2.73, -5.17, 0.02], "Al143": [-4.8, 4.96, 0.73], "O184": [-5.7, 3.67, 1.67], "O146": [-3.9, -4.76, 5.04]}, "end, those over 0.1 Å from the start": {"H265": [-0.49, -0.2, -0.87], "O110": [-1.29, 0.19, -0.49], "O263": [0.98, 0.71, 0.86], "H264": [1.67, 1.34, 0.62], "Al248": [-0.8, 1.4, 0.79], "O167": [0.48, -1.45, 1.99], "Al210": [-1.39, -1.34, 1.85], "O176": [-1.03, 0.5, 2.32], "O108": [2.08, -1.95, -0.04], "Al130": [1.05, 0.24, 2.71], "Ga98": [-2.73, -0.68, -1.6], "O115": [0.05, 3.0, 0.77], "Ga102": [3.04, -0.58, -0.95], "In103": [0.57, 3.22, -1.27], "O137": [-2.36, 2.37, 0.55], "As90": [-1.19, -2.08, -2.72], "O182": [2.87, -0.4, 2.48], "H114": [3.84, 0.33, 0.02], "Al170": [0.45, 3.45, 2.43], "O217": [-1.43, -2.38, 3.33], "Al138": [0.31, -2.39, 3.64], "In99": [-4.03, 2.3, -0.75], "Al245": [-2.91, -3.21, 3.95], "O112": [-2.67, -5.17, 0.0], "Al143": [-4.82, 4.91, 0.73], "O184": [-5.72, 3.64, 1.68], "O146": [-3.86, -4.76, 5.03]}}, "run_times": ["r²SCAN relaxation in our DFT code (262 atoms): 176 s on 16 vCPUs (AMD EPYC).", "r²SCAN single point with a search for lower states in our DFT code, 4 runs (262 to 265 atoms): 114 to 522 s each on 32 vCPUs (AMD EPYC, AMD EPYC 9755, Intel Xeon).", "sketches of the reaction's routes from a model of springs: 3 s on 2 vCPUs (AMD EPYC).", "searches for saddles and their ends with a learned potential, and not DFT (265 atoms): 112 s on one shared H100.", "r²SCAN single point in our DFT code, 2 runs (265 atoms): 193 to 210 s each on 16 vCPUs (AMD EPYC 9755).", "r²SCAN relaxation of a reaction's end in our DFT code, 6 runs (265 atoms): 203 to 439 s each on 16 vCPUs (AMD EPYC, Intel Xeon, Intel Xeon 6975P-C).", "r²SCAN elastic band in our DFT code, 2 runs (265 atoms): 1,213 to 1,752 s each on 32 vCPUs (AMD EPYC 9755, Intel Xeon).", "HSE06 relaxation in our DFT code (262 atoms): 330 s on 32 vCPUs (AMD EPYC).", "HSE06 single point with a search for lower states in our DFT code (262 atoms): 55 s on one H200.", "HSE06 relaxation of a reaction's end in our DFT code, 2 runs (265 atoms): 20 to 22 s each on one H100.", "HSE06 elastic band in our DFT code (265 atoms): 141 s on one H100.", "HSE06 single point with a search for lower states in our DFT code, 3 runs (265 atoms): 55 to 69 s each on one H100.", "HISS single point with a search for lower states in our DFT code, 4 runs (262 to 265 atoms): 69 to 74 s each on one H100.", "RPBE single point with a search for lower states in our DFT code, 4 runs (262 to 265 atoms): 92 to 247 s each on 32 vCPUs (AMD EPYC, AMD EPYC 9755).", "r²SCAN+rVV10 single point with a search for lower states in our DFT code, 3 runs (262 to 265 atoms): 99 to 554 s each on 32 vCPUs (AMD EPYC, AMD EPYC 9755, Intel Xeon).", "r²SCAN+rVV10 single point with a search for lower states in our DFT code (265 atoms): 15 s on one H100.", "r²SCAN displacements of hydrogen in our DFT code, 3 runs (265 atoms): 352 to 414 s each on 16 vCPUs (AMD EPYC, Intel Xeon, Intel Xeon 6975P-C)."]}